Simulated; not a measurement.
{"title": "The residual resistivity of Cr3Si (A15) with Si on sites of Cr, 6.2 for each 100 of all its sites, which is 8% of its Cr sites", "composition, at.%": {"Cr": 68.8, "Si": 31.2}, "the perfect crystal": "Cr3Si (A15), Pm-3n (223)", "series": ["The residual resistivity of Cr3Si (A15) with Si on sites of Cr", "The residual resistivity of Cr3Si (A15) with defects, about 6 for each 100 of all the crystal's sites", "The residual resistivity of silicides with Si on sites of the other element, about 6 for each 100 of all the crystal's sites"], "method": "The Kubo–Greenwood formula, summed by our own script on the levels and velocities of plane-wave PAW DFT in VASP 6.6.1, in PBEsol, r²SCAN and LDA, all on structures that PBEsol relaxed at 400 eV on 2×2×2 k-points. Each method has one self-consistent run on each cell, on 8 other inequivalent k-points, at 400 eV, with a Gaussian smearing of 0.1 eV and the PBE PAW datasets Si and Cr_pv. The moments are collinear and began parallel, but were free to turn over, and no other magnetic order was tried. Each spin's resistivity is fitted alone, and the two are combined in parallel, as if no spin flipped. PBEsol comes first, since r²SCAN tends to overestimate metals' moments. Since weak moments are easily lost, each run's charge first settled without spin, and moments of 1.5 μB on each Cr then had 20 steps of plain mixing, before Pulay's. The atoms' relaxation lacked that care, and may have had smaller moments or none. The perfect crystal was run without spin, though r²SCAN gives it moments in some of our other runs. A periodic cell conducts perfectly by itself, so each one's conductivity, as a mean over directions, was summed with an added scattering rate η of 0.1 to 0.5 eV (a Lorentzian's half width), and fitted to 1/(ρ + aη) + cη. The result is the cells' mean ρ, and the extrapolation is our own. The atoms are at rest, so it leaves out phonons, as well as grain boundaries, surfaces, spin–orbit coupling and localisation beyond the cell.", "structures found by": "Three supercells of different shapes each had 144 Cr and 48 Si sites. In each, 12 random Cr atoms were replaced by Si. Each cell was shaken and relaxed on the learned potential PET-MAD, and PBEsol then relaxed its atoms and its cell. The disorder is frozen in, and wasn't annealed. We didn't calculate whether the crystal would hold so much, or would hold it in this form, so a real film may instead have other defects, clusters or a second phase.", "our tests": "We compared about 680 of our results with about 3 defects for each 100 sites, in PBEsol, with the dilute limit by another method and program, which they needn't match exactly. In hosts with ample carriers, about 530 defects with no spin gave a median of 0.99 times that limit, with four fifths between 0.78 and 1.22 times, and all between 0.3 and 2.5. Another 70 weak scatterers, whose limit is under 5 µΩ·cm, gave 0.8 to 2.3 times, and 34 that were run with spin 0.2 to 1.9. In semimetals and other hosts with few carriers, 46 gave 0.1 to 3.3 times. That leaves out the cases that we call unresolved and ten whose guests lay in another place, and no larger amount was compared. The functionals share these errors, so their spread is no bound on them.", "lab check": "This method narrowly passed its lab check on crystals. r²SCAN (or PBEsol, for three with moments) was off by a factor of 1.32 on average, where our limit for passing is 1.35, against the measured residual resistivities of 21 crystals with 2 to 26% of vacancies or solutes. It gave 0.6 to 1.3 times the measured value, but 3.5 times for one nitride whose perfect crystal is unstable. It put in the right order all ten pairs that differ only in amount, and whose measured values differ by over 20%. None had interstitials or exchanged atoms, and none was of NiAl, TiN, Ru, Mo, Rh or Ir.", "doubts": ["Its moments began parallel, and its electrons' spins never flip. Unaligned moments or spin–orbit coupling could raise the value. r²SCAN tends to overestimate metals' moments."], "results": {"PBEsol": {"the residual resistivity, in µΩ·cm": 74.3, "the same from each cell alone, µΩ·cm": [70.9, 76.3, 75.8], "the same from η of 0.2 to 0.6 eV, µΩ·cm": 78.7, "the same for each spin alone, along the starting moments and against them, as a mean over the cells with spin, µΩ·cm": [150, 150], "the same for the perfect crystal, which should give zero, µΩ·cm": 4.7, "states at the Fermi level, per eV and atom": 0.73, "the perfect crystal's states there": 0.67, "mean and largest size of an atom's moment, μB": [0.0, 0.02], "each cell's net moment and the sum of its atoms' moments' sizes, μB": [[0.0, 0.0], [0.0, 0.0], [0.0, 0.0]]}, "r²SCAN": {"the residual resistivity, in µΩ·cm": 76.7, "the same from each cell alone, µΩ·cm": [70.6, 80.4, 79.2], "the same from η of 0.2 to 0.6 eV, µΩ·cm": 80.4, "the same for each spin alone, along the starting moments and against them, as a mean over the cells with spin, µΩ·cm": [150, 160], "the same for the perfect crystal, which should give zero, µΩ·cm": 3.8, "states at the Fermi level, per eV and atom": 0.67, "mean and largest size of an atom's moment, μB": [0.1, 1.06], "each cell's net moment and the sum of its atoms' moments' sizes, μB": [[5.6, 16.3], [6.8, 18.5], [7.2, 23.5]]}, "LDA": {"the residual resistivity, in µΩ·cm": 74.6, "the same from each cell alone, µΩ·cm": [71.3, 76.6, 75.8], "the same from η of 0.2 to 0.6 eV, µΩ·cm": 79.0, "the same for each spin alone, along the starting moments and against them, as a mean over the cells with spin, µΩ·cm": [150, 150], "the same for the perfect crystal, which should give zero, µΩ·cm": 4.8, "states at the Fermi level, per eV and atom": 0.73, "the perfect crystal's states there": 0.67, "mean and largest size of an atom's moment, μB": [0.0, 0.0], "each cell's net moment and the sum of its atoms' moments' sizes, μB": [[0.0, 0.0], [0.0, 0.0], [0.0, 0.0]]}}, "the methods' range, as % of their mean": 3, "the resistivity over the number of defects for each 100 of all the sites, µΩ·cm": {"PBEsol": 12, "r²SCAN": 12, "LDA": 12}, "the relaxed cells, in PBEsol": {"density, g/cm³": 6.61, "the perfect crystal's density, g/cm³": 6.9, "swelling over the perfect crystal with as many sites, % by volume (unsure by 0.5 points or more)": 0.9, "the largest principal strain of any cell against the perfect crystal, at equal volumes, % (unsure by up to 2 points)": 0.2, "rms move of the atoms from their sites, Å": 0.04, "shortest and typical distance from an atom of the first element to the nearest of the second, Å": {"Si–Si": [2.29, 2.52], "Si–Cr": [2.22, 2.47], "Cr–Cr": [2.18, 2.22]}}, "the first cell": {"vectors, Å": [[0.003, -8.938, -8.954], [0.002, -8.941, 8.958], [-13.412, 0.004, 0.001]], "atoms, Å": [["Si", -5.58, -13.36, 2.14], ["Si", -6.72, -11.14, 2.24], ["Si", -8.89, -13.39, 0.01], ["Si", -6.77, -5.58, -4.38], ["Si", -6.71, -6.73, -2.18], ["Si", -8.92, -8.93, -4.51], ["Si", -6.74, -6.69, 2.29], ["Si", -8.92, -8.94, 0.04], ["Si", -6.71, -15.64, -2.23], ["Si", -8.93, -8.95, 4.5], ["Si", -6.71, -2.24, -2.24], ["Si", -8.96, -13.38, 4.46], ["Si", -6.7, -11.17, -6.71], ["Si", -8.92, -4.47, 0.01], ["Si", -6.71, -11.18, -2.24], ["Si", -8.94, -13.41, -4.46], ["Si", -6.71, -6.72, -6.73], ["Si", -8.91, -0.02, 0.0], ["Si", -2.24, -11.18, 2.24], ["Si", -4.43, -13.41, -0.04], ["Si", -2.22, -5.59, -4.51], ["Si", -2.22, -6.69, -2.26], ["Si", -4.46, -8.93, -4.47], ["Si", -4.57, -6.64, 1.13], ["Si", -2.15, -7.82, -0.05], ["Si", -2.22, -6.71, 2.25], ["Si", -4.48, -8.97, 0.0], ["Si", -2.23, -5.59, 4.49], ["Si", -2.22, -6.73, 6.74], ["Si", -4.47, -8.94, 4.47], ["Si", -2.24, -2.24, -2.24], ["Si", -4.47, -13.39, 4.5], ["Si", -2.24, -2.25, 2.24], ["Si", -4.47, -4.44, -0.02], ["Si", -2.22, -11.18, -2.24], ["Si", -4.48, -13.39, -4.49], ["Si", -2.22, -15.67, 2.21], ["Si", -4.47, -8.94, -8.95], ["Si", -11.17, -11.17, 2.23], ["Si", -0.02, -13.39, 0.0], ["Si", -10.02, -8.94, -2.23], ["Si", -12.32, -8.94, -2.24], ["Si", -11.19, -6.61, -2.22], ["Si", -0.01, -8.94, -4.51], ["Si", -11.19, -6.69, 2.2], ["Si", -13.39, -8.97, 0.04], ["Si", -11.18, -7.82, 4.42], ["Si", -11.18, -6.7, 6.62], ["Si", -0.02, -8.95, 4.48], ["Si", -10.05, -4.41, -2.23], ["Si", -11.19, -11.12, 6.72], ["Si", -13.38, -13.39, 4.48], ["Si", -11.17, -11.15, -6.7], ["Si", 0.0, -4.48, 0.0], ["Si", -11.17, -11.29, -2.24], ["Si", -13.39, -13.39, -4.47], ["Si", -11.16, -14.5, 0.02], ["Si", -11.17, -16.79, 0.03], ["Si", -11.16, -6.71, -6.58], ["Si", -0.03, -0.02, -0.01], ["Cr", -8.93, -11.17, 1.13], ["Cr", -8.94, -11.16, 3.35], ["Cr", -6.7, -10.06, 0.0], ["Cr", -6.68, -12.29, 0.01], ["Cr", -7.83, -13.42, 2.26], ["Cr", -8.95, -6.71, -3.36], ["Cr", -8.97, -6.71, -1.09], ["Cr", -6.7, -7.83, -4.48], ["Cr", -5.6, -8.94, -2.23], ["Cr", -7.78, -8.95, -2.23], ["Cr", -8.95, -6.7, 1.13], ["Cr", -8.97, -6.7, 3.36], ["Cr", -6.69, -5.58, 0.02], ["Cr", -6.71, -7.82, 0.03], ["Cr", -5.59, -8.92, 2.24], ["Cr", -7.82, -8.93, 2.25], ["Cr", -8.93, -6.71, 5.59], ["Cr", -8.97, -15.65, -1.11], ["Cr", -6.71, -5.58, 4.49], ["Cr", -6.71, -7.82, 4.49], ["Cr", -5.59, -8.94, 6.72], ["Cr", -7.8, -8.93, 6.72], ["Cr", -8.95, -11.17, 5.61], ["Cr", -8.94, -2.24, -1.11], ["Cr", -6.7, -10.05, 4.49], ["Cr", -6.7, -12.26, 4.47], ["Cr", -5.6, -4.48, -2.22], ["Cr", -7.8, -4.47, -2.25], ["Cr", -8.94, -2.23, 1.14], ["Cr", -8.94, -11.17, -5.6], ["Cr", -6.7, -1.12, 0.0], ["Cr", -6.71, -3.33, 0.01], ["Cr", -5.6, -4.48, 2.23], ["Cr", -7.84, -4.46, 2.25], ["Cr", -8.95, -11.16, -3.36], ["Cr", -8.95, -11.16, -1.11], ["Cr", -6.7, -10.05, -4.48], ["Cr", -6.71, -12.29, -4.48], ["Cr", -5.59, -13.41, -2.24], ["Cr", -7.81, -13.41, -2.24], ["Cr", -8.98, -15.64, 1.11], ["Cr", -8.91, -6.7, -5.59], ["Cr", -6.68, -14.53, -0.01], ["Cr", -6.69, -16.77, -0.01], ["Cr", -5.57, -8.94, -6.72], ["Cr", -7.81, -8.93, -6.72], ["Cr", -4.47, -11.19, 1.12], ["Cr", -4.48, -11.19, 3.36], ["Cr", -2.24, -10.08, 0.0], ["Cr", -2.23, -12.27, 0.0], ["Cr", -1.12, -13.42, 2.25], ["Cr", -3.33, -13.43, 2.25], ["Cr", -4.48, -6.7, -3.35], ["Cr", -4.45, -6.71, -1.12], ["Cr", -2.22, -7.84, -4.5], ["Cr", -1.15, -8.94, -2.23], ["Cr", -3.35, -8.94, -2.23], ["Cr", -4.45, -6.7, 3.38], ["Cr", -2.25, -5.55, 0.0], ["Cr", -1.12, -8.94, 2.23], ["Cr", -3.35, -8.95, 2.25], ["Cr", -4.46, -6.7, 5.6], ["Cr", -4.47, -15.65, -1.12], ["Cr", -2.24, -7.86, 4.49], ["Cr", -1.13, -8.94, 6.72], ["Cr", -3.37, -8.94, 6.71], ["Cr", -4.47, -11.17, 5.62], ["Cr", -4.47, -2.23, -1.12], ["Cr", -2.24, -10.07, 4.49], ["Cr", -2.23, -12.27, 4.48], ["Cr", -1.11, -4.46, -2.24], ["Cr", -3.35, -4.47, -2.25], ["Cr", -4.47, -2.23, 1.13], ["Cr", -4.47, -11.16, -5.6], ["Cr", -2.25, -1.12, 0.0], ["Cr", -2.23, -3.35, 0.0], ["Cr", -1.09, -4.47, 2.24], ["Cr", -3.35, -4.49, 2.24], ["Cr", -4.46, -11.17, -3.36], ["Cr", -4.47, -11.17, -1.14], ["Cr", -2.23, -10.07, -4.48], ["Cr", -2.22, -12.28, -4.48], ["Cr", -1.12, -13.42, -2.25], ["Cr", -3.35, -13.42, -2.26], ["Cr", -4.47, -15.63, 1.1], ["Cr", -4.44, -6.71, -5.62], ["Cr", -2.24, -14.53, -0.01], ["Cr", -2.24, -16.78, 0.0], ["Cr", -1.12, -8.94, -6.72], ["Cr", -3.35, -8.95, -6.72], ["Cr", -13.41, -11.18, 1.14], ["Cr", 0.0, -11.17, 3.35], ["Cr", -11.16, -10.07, -0.04], ["Cr", -11.16, -12.28, 0.02], ["Cr", -10.06, -13.42, 2.21], ["Cr", -12.29, -13.42, 2.22], ["Cr", -13.38, -6.71, -3.37], ["Cr", 0.0, -6.72, -1.11], ["Cr", -11.17, -5.56, -4.45], ["Cr", -11.17, -7.84, -4.4], ["Cr", 0.0, -6.71, 1.11], ["Cr", 0.0, -6.71, 3.36], ["Cr", -11.17, -5.57, 0.0], ["Cr", -11.16, -7.82, -0.04], ["Cr", -10.06, -8.92, 2.26], ["Cr", -12.28, -8.94, 2.27], ["Cr", -0.02, -6.71, 5.58], ["Cr", -13.37, -15.64, -1.1], ["Cr", -11.17, -5.56, 4.45], ["Cr", -10.04, -8.91, 6.74], ["Cr", -12.32, -8.91, 6.73], ["Cr", 0.0, -11.17, 5.61], ["Cr", -0.01, -2.24, -1.12], ["Cr", -11.18, -10.06, 4.47], ["Cr", -11.17, -12.26, 4.49], ["Cr", -12.31, -4.43, -2.23], ["Cr", 0.0, -2.24, 1.12], ["Cr", -13.4, -11.17, -5.61], ["Cr", -11.17, -1.14, 0.01], ["Cr", -11.18, -3.33, 0.0], ["Cr", -10.06, -4.46, 2.24], ["Cr", -12.29, -4.46, 2.23], ["Cr", -13.38, -11.16, -3.36], ["Cr", -13.39, -11.17, -1.12], ["Cr", -11.17, -10.06, -4.43], ["Cr", -11.17, -12.3, -4.49], ["Cr", -10.03, -13.45, -2.21], ["Cr", -12.3, -13.45, -2.21], ["Cr", -13.36, -15.64, 1.12], ["Cr", -0.02, -6.7, -5.59], ["Cr", -10.05, -8.92, -6.74], ["Cr", -12.3, -8.92, -6.75]]}, "run_times": ["relaxations with the learned potential PET-MAD, and not DFT, 4 runs (192 atoms): 34 to 55 s each on 4 vCPUs (AMD EPYC).", "PBEsol test for moments, in VASP, 4 runs (192 atoms): 1,989 to 3,208 s each on 32 vCPUs (AMD EPYC, Intel Xeon).", "PBEsol relaxation, in VASP, 4 runs (192 atoms): 1,530 to 5,651 s each on 32 vCPUs (AMD EPYC).", "r²SCAN single point with optical matrix elements, in VASP, 6 runs (192 atoms): 3,577 to 30,224 s each on 32 vCPUs (AMD EPYC, Intel Xeon).", "PBEsol single point with optical matrix elements, in VASP, 6 runs (192 atoms): 2,511 to 10,831 s each on 32 vCPUs (AMD EPYC, Intel Xeon).", "LDA single point with optical matrix elements, in VASP, 6 runs (192 atoms): 2,154 to 11,063 s each on 32 vCPUs (AMD EPYC, Intel Xeon)."]}